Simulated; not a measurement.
{"formula": "C24H18Cl2N4O2", "space_group": "P-1", "property": "spin–orbit splittings at the band edges", "method": {"name": "r²SCAN with spin–orbit coupling", "program": "dft", "known_error": "In our tests on 11 semiconductors with no atom heavier than tellurium, r²SCAN's split-off energies were typically 5% under the measured ones (in Carrier and Wei, arXiv:cond-mat/0403409), while its gaps are usually too narrow, and its spin splittings have had only one test against measurement (Sakano et al., arXiv:1205.3005)."}, "notes": ["The bands, and so the gap, were made self-consistent with spin–orbit coupling, with no atom moved.", "The crystal has an inversion, which with time reversal keeps every level twofold, so no band's spins are split.", "Coordinates of k are in the reciprocal axes of the conventional cell."], "caution": "The crystal's structure or ground state is in some doubt; see the notes after the results.", "structure": {"cell": {"a": 7.479, "b": 7.865, "c": 8.974, "alpha": 80.62, "beta": 78.4, "gamma": 75.11}, "sites": [["C", "2i", 0.0224, 0.0524, 0.1375], ["C", "2i", 0.031, 0.7335, 0.6945], ["C", "2i", 0.0786, 0.8231, 0.9638], ["C", "2i", 0.1042, 0.8711, 0.1038], ["C", "2i", 0.1313, 0.6054, 0.7886], ["C", "2i", 0.1558, 0.6478, 0.9286], ["C", "2i", 0.253, 0.5249, 0.0389], ["C", "2i", 0.2661, 0.5889, 0.1755], ["C", "2i", 0.3343, 0.3464, 0.0187], ["C", "2i", 0.3564, 0.4718, 0.2882], ["C", "2i", 0.422, 0.2344, 0.1313], ["C", "2i", 0.4322, 0.2967, 0.2665], ["H", "2i", 0.0051, 0.7103, 0.5859], ["H", "2i", 0.131, 0.0131, 0.3419], ["H", "2i", 0.1887, 0.4739, 0.7532], ["H", "2i", 0.279, 0.0131, 0.5301], ["H", "2i", 0.3282, 0.2956, 0.9148], ["H", "2i", 0.364, 0.5235, 0.3911], ["H", "2i", 0.3939, 0.8889, 0.4079], ["H", "2i", 0.4843, 0.0959, 0.1172], ["H", "2i", 0.5012, 0.2065, 0.3534], ["O", "2i", 0.2663, 0.9307, 0.4631], ["N", "2i", 0.0444, 0.1015, 0.2669], ["N", "2i", 0.1941, 0.7605, 0.2038], ["Cl", "2i", 0.3109, 0.1722, 0.6819]], "relaxed_in": "r²SCAN+rVV10", "starting_structure": "a measured one from the Crystallography Open Database"}, "values": {"r²SCAN_gap_without_the_coupling_eV": 1.48, "r²SCAN_gap_with_the_coupling_eV": 1.48, "valence_top_at": "zone-boundary point k = (0, 0.5, 0.5)", "conduction_bottom_at": "zone-boundary point k = (0, 0.5, 0.5)", "valence_spin_splitting_meV": 0, "valence_spin_splitting_coefficient_α_eV_Å": 0, "conduction_spin_splitting_meV": 0, "conduction_spin_splitting_coefficient_α_eV_Å": 0}, "ground_state": {"method": "r²SCAN+rVV10", "program": "dft", "energy_above_hull_meV_per_atom": 190, "magnetic_order": "none"}, "notes_on_the_results": {"notes": ["Without the coupling, neither edge is a threefold level that lies clear of the other bands, so no split-off energy is given.", "The remaining notes are on the crystal's structure and ground state.", "In our tests on crystals of molecules, so narrow a gap in r²SCAN+rVV10 was typically 25 to 40% narrower than HSE06's, which may itself be too narrow."]}, "run_times": {"this_property": ["r²SCAN single point, 2 runs (50 atoms): 12 s (3×3×3 k-mesh) and 25 s (80 k-points) on 16 vCPUs (Intel Xeon).", "r²SCAN single point with band energies, 3 runs (50 atoms, 3×3×3 k-mesh): from 12 s (bands at 15 k-points) to 18 s (bands at 92 k-points) on 16 vCPUs (Intel Xeon), summing to 46 s.", "r²SCAN+SOC single point with band energies (50 atoms, 3×3×3 k-mesh, with a search for the band edges over many further k-points): 34 s on 16 vCPUs (Intel Xeon).", "Together these used 31 vCPU-minutes."]}}